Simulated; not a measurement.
{"film": "amorphous In₂O₃", "defect": "one F in place of an O", "series": "F atoms in place of O in amorphous In₂O₃, from site to site", "method": "Plane-wave PAW DFT in our DFT code, at the one k-point (¼, ¼, ¼) and at the film's own fixed lattice. r²SCAN found the structures, with the middle of a smooth cutoff at 330 eV in the searches and then at 540 eV. HSE06, DD-PBE0 and HISS are single points at those structures, at 510 eV. DD-PBE0 has 1/ε∞ = 0.243 of exact exchange, by the film's calculated ε∞, and HISS is a double range-separated hybrid. An even number of electrons was relaxed without spin, and then tested for a lower magnetic state in r²SCAN, but not in the hybrids. \"HSE06, relaxed\" is no single point, but has each structure converged again in HSE06. At each charge DFT relaxed starting structures about the site. Where a first round of those gave a form of the wanted sort, with an even number of electrons, a learned potential proposed more. The lowest form of that sort was taken, which needn't be the lowest in the cell. Where hops were searched, it then settled, step by step, into any lower minimum that it reaches with its charge kept, either over less than 0.2 eV or, if that minimum is no hop away, by a way no higher than its lowest hop. The film wasn't annealed about it. At +1 it's the ion F⁻ at the chosen O's site, or within 2.5 Å of it. At −1, r²SCAN searched for a form that traps two further electrons on metals, of which one lies within 4.2 Å of that site or of the ion. Where there is none, or the level (+1/−1) lies over the conduction edge, it's a shallow donor as far as this search shows, and any such trap is at most metastable. Its starts had the ion at or beside its site, so that form and level are for an ion that has had no time to diffuse away. Parting into a neutral vacancy and a distant ion is often lower, and is estimated apart, where both were calculated. That adds the vacancy's formation energy to that of the added ion that is its cell's lowest in r²SCAN, with no interaction or barrier. Charge 0 wasn't searched, since all three traps of one electron that we tested gave it to the band in a larger cell. A hop moves the defect by over 1.5 Å, or changes which anions are bonded to each other. It keeps its charge all the way, and in r²SCAN has a barrier back of at least 0.15 eV. Ways on which the charge leaves for a band weren't aimed at, and don't count. A move of under 2.5 Å counts only if the ion both loses a metal and gains one. Changing places with an O was hardly searched. A hop may only cross the void that it's in, and leaving that can take several times as much, so the lowest doesn't show how mobile it is. Its hops were aimed at places between the film's atoms. Most leave its own site vacant, though an O may move in. Those by way of a second vacancy, which may be far lower, weren't searched. A hop's barrier is r²SCAN's highest saddle over the start, with no zero-point energy or correction for images. Where it has several, those within 0.1 eV of that one were tested too, and some lower ones, as where its prefactor is large. Its rate adds the waiting time over any of them that lengthens the wait by a quarter or more in some method. An untested one may still be the slowest. A rate is along that one way, and counts no time in any minimum but the start. A hop's end may fall further. A single hop may be undone, so these aren't the activation energies of diffusion. Climbing-image nudged elastic bands (NEBs) ran towards the likeliest neighbouring minima. A saddle was sought at each hump, and any that converged was relaxed down both sides, until saddles, or NEBs with no hump, joined the two ends, or a few rounds had run. The lowest hops found are given, with each sort of end in turn. Rates are from harmonic transition-state theory with quantum modes and no thermal expansion, times Skodje and Truhlar's tunnelling factor for a parabolic barrier. A prefactor is one saddle's rate divided by exp(−barrier/kT), so it includes the zero-point energy, which the barrier leaves out. Every method's rate has r²SCAN's prefactor, in which any other mode within 15 cm⁻¹ of zero counts as 15. The modes are the whole cell's, at the lower cutoff. Structures and charges are r²SCAN's. A way that was still unjoined after a few rounds of NEBs was dropped, unless those put it under every joined hop, in which case more were run. In, Ga and Zn count as bonded to O, F or N within 2.65, 2.35 and 2.5 Å, and to Cl within 0.35 more. Two anions are bonded within 2.1 Å, or 2.3 with Cl. A metal's count of O leaves out an added O₂. Its bond to O is broken or made if it passes that length by 0.15 Å on both sides.", "film's_making": "The film is modelled by 7 cubic, periodic and stoichiometric cells of 180 atoms, with no surface and no hydrogen of their own. A learned potential cooled each from a melt, at 30 K/ps from 1,900 to 700 K, at no pressure. Most compositions were cooled more slowly, but those like this one then tend to crystallise. 5 more of this film's cells were dropped for beginning to crystallise. r²SCAN relaxed the cells to zero pressure, though a cube keeps a shear stress of about 1 GPa, and aged them: it put a vacancy (neutral, and +2) or a proton at each O, or a hydride beside each metal atom, relaxed, undid that and relaxed again, and kept any form that was over 0.04 eV lower with no O–O or metal–metal bond. A wider search can still find lower ones. A sputtered or ALD film isn't made so, and its structure may differ.", "known_errors": "At 14 sites of seven such defects in two compositions, r²SCAN's search was repeated with about twice the starts and paths. Two, of F and Cl in an O's place, found lower starts and hadn't ended. Of the others' 14 lowest barriers, eight stayed within 0.05 eV, and six fell, by 3 to 23%, so a lower hop is often missed. Converged again in cells four times as large, in r²SCAN at the lower cutoff, 13 barriers moved by 0.06 eV (root mean square; 4% of their mean), and one of them by about 20%. Another, which moves 26 atoms, didn't converge there. At the same structures, 94 r²SCAN barriers, none of them O₂'s, differed in VASP by 0.05 eV (root mean square; 4% of their mean), and the oxide ion's by 9%. Against the RPA at the same structures, 131 barriers of F, Cl, N₂ and the oxide ion differed by 8% in r²SCAN, 4% in HSE06, 5% in DD-PBE0 and 14% in HISS (root mean squares, over their mean of 1.3 eV). These defects' prefactors weren't tested, and nor was the harmonic approximation.", "lab_check": "We know of no measured barrier or rate that is surely this defect's, so these values are unchecked.", "cell": {"atoms": "In72 O108", "side_Å": 13.44, "film's_density_g/cm³": 6.77}, "site": "cell 4, site 116 (In4), an O that was chosen at random, apart from its cell's others", "charges": [{"charge": "+1", "start": {"it_is": "a fluoride ion", "its_anions": [{"atom": "F", "its_metals_(and_how_many_O_each_has)": "In at 2.08 Å (4 O), In at 2.29 Å (6 O)", "Bader_charge_e": -0.79}]}, "search": "54 relaxations at neighbouring places, 59 NEBs and 47 saddles, some of which may be the same", "hops": [{"hop": "F moves to another place", "its_move_Å": 1.53, "its_metals": {"kept": "In", "lost": "In", "gained": "In2"}, "from_its_site_at_the_start_and_the_end_Å": [1.4, 2.8], "an_O_ends_within_1_Å_of_where_it_was": false, "saddles_on_the_way": 1, "film's_change": {"furthest_move": "O by 1.60 Å", "move_over_0.5_Å": "7 O, 1 F and 2 In", "bonds_broken": "10 In–O", "bonds_made": "7 In–O"}, "saddle": {"its_unstable_mode_moves_most": "O", "its_anions": [{"atom": "F", "its_metals_(and_how_many_O_each_has)": "In at 2.09 Å (4 O), In at 2.55 Å (5 O)", "Bader_charge_e": -0.79}], "moving_O's_metals": "In at 2.04 Å (5 O), In at 2.08 Å (6 O), In at 2.12 Å (5 O)", "atoms_within_3.5_Å_of_the_moving_O_xyz": "O 0.00 0.00 0.00; In -1.86 -0.01 0.84; In 1.77 -1.10 0.07; In 0.59 2.03 -0.08; F 1.17 0.82 -2.25; O 2.57 1.22 0.03; O -0.45 2.34 1.70; O 0.43 -2.92 -0.49; O 1.27 -1.95 2.05; O -2.93 0.90 -0.68; In -0.22 -0.41 -3.22; O -2.64 -1.93 0.32; O -0.46 3.00 -1.61; O -1.74 -1.03 2.80", "imaginary_wavenumber_cm⁻¹": 63}, "end": {"it_is": "a fluoride ion", "its_anions": [{"atom": "F", "its_metals_(and_how_many_O_each_has)": "In at 2.21 Å (4 O), In at 2.33 Å (5 O), In at 2.63 Å (5 O)", "Bader_charge_e": -0.81}]}, "end_over_the_start_eV": {"r²SCAN": -0.01, "HSE06": -0.08, "DD-PBE0": -0.08, "HISS": -0.16}, "barrier_eV": {"r²SCAN": 0.64, "HSE06": 0.71, "DD-PBE0": 0.71, "HISS": 0.8, "HSE06, relaxed": 0.71}, "barrier's_range_across_methods": {"eV": 0.16, "percent_of_their_mean": 22}, "zero-point_change_eV": -0.05, "rates": {"100 °C": {"prefactor_THz": 250.0, "log10_of_the_rate_per_second": {"r²SCAN": 5.8, "HSE06": 4.8, "DD-PBE0": 4.9, "HISS": 3.7, "HSE06, relaxed": 4.8}, "range_in_decades": 2.1}, "250 °C": {"prefactor_THz": 220.0, "log10_of_the_rate_per_second": {"r²SCAN": 8.2, "HSE06": 7.5, "DD-PBE0": 7.5, "HISS": 6.7, "HSE06, relaxed": 7.5}, "range_in_decades": 1.5}, "400 °C": {"prefactor_THz": 210.0, "log10_of_the_rate_per_second": {"r²SCAN": 9.5, "HSE06": 9.0, "DD-PBE0": 9.0, "HISS": 8.4, "HSE06, relaxed": 9.0}, "range_in_decades": 1.2}}, "notes": ["At the end, relaxing in HSE06 led to another structure, with a move of 0.7 Å, so that has no value."]}], "barriers_of_the_other_hops_that_were_found,_in_r²SCAN_at_the_lower_cutoff_eV": [2.17, 2.27, 2.41, 2.49, 2.76, 2.84], "notes": ["While its hops were searched, it settled 0.23 eV under the first search's lowest form, in r²SCAN, and they start from there.", "r²SCAN's search also met a minimum 0.30 eV under the start, with the defect 2.3 Å away and 39 of the atoms moved by over 0.5 Å. That may be a gain of the film's own."]}], "note_on_the_runs": "A run of rough relaxations has up to four, with the time of all and the steps of the longest.", "run_times": ["rough r²SCAN relaxations of a search, in our DFT code, 15 runs (180 atoms): 461 to 2,616 s each on 4 vCPUs (AMD EPYC, Intel Xeon).", "rough r²SCAN bands, with their saddles and descents, in our DFT code, 59 runs (180 atoms): 393 to 7,431 s each on 4 vCPUs (AMD EPYC, Intel Xeon).", "r²SCAN saddle search and single point, in our DFT code (180 atoms): 283 s on 8 vCPUs (AMD EPYC).", "single points in HSE06, DD-PBE0, HISS, with the search for lower states, in our DFT code, 2 runs (180 atoms): 44 to 50 s each on one H100.", "HSE06 saddle search and single point, in our DFT code (180 atoms): 53 s on one H100.", "r²SCAN relaxation and single point, in our DFT code (180 atoms): 212 s on 8 vCPUs (AMD EPYC).", "HSE06 relaxation and single point, in our DFT code (180 atoms): 26 s on one H100.", "the whole cell's rough r²SCAN force constants, by finite differences, in our DFT code, 2 runs (180 atoms): 241 to 251 s each on one H100."]}